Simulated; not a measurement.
{"formula": "TaAgAl2", "space_group": "P4/mmm", "property": "electric field gradients and quadrupole couplings", "method": {"name": "r²SCAN", "program": "dft", "known_error": "In our tests on 74 crystals, 83 quadrupole couplings of various elements lay typically 10% from the measured ones, and within 25% four times in five, though small ones can be far off."}, "notes": ["The gradients are for atoms at rest. Vzz is the tensor's principal value of largest size. A coupling is the size of eQVzz/h, for the isotope's tabulated quadrupole moment Q (Stone, IAEA, INDC(NDS)-0833, 2021).", "Spin–orbit coupling is left out, which can move the gradients at and beside Ta. In our tests it moved some heavy elements' by next to nothing, and Bi's in Bi₂Se₃ by over half."], "caution": "Some of these results are doubtful; see the notes after them.", "structure": {"cell": {"a": 4.116, "c": 3.796}, "sites": [["Ta", "1a", 0, 0, 0], ["Ag", "1c", 0.5, 0.5, 0], ["Al", "2e", 0, 0.5, 0.5]], "relaxed_in": "r²SCAN", "starting_structure": "a guess, made by putting other elements into a known structure and scaling its cell"}, "values": {"sites": {"Ta": {"Vzz_1e21_V_per_m2": -0.74, "asymmetry": 0.0, "isotope": "181Ta", "quadrupole_coupling_size_MHz": 57.1, "highest_NQR_line_MHz": 12.2}, "Ag": {"Vzz_1e21_V_per_m2": 10.9, "asymmetry": 0.0}, "Al": {"Vzz_1e21_V_per_m2": 3.15, "asymmetry": 0.15, "Vzz_axis": "at right angles to c", "isotope": "27Al", "quadrupole_coupling_size_MHz": 11.2, "highest_NQR_line_MHz": 3.33}}}, "ground_state": {"method": "r²SCAN", "program": "dft", "energy_above_hull_meV_per_atom": 137, "magnetic_order": "none"}, "notes_on_the_results": {"notes": ["Among the atoms of Al, Vzz lies along 2 different directions.", "By Löwdin's projections, Al's p orbital along the axis of Vzz holds 0.69 electrons, and the two across it 0.85 each on average. These counts move charge from anions to cations, so they compare only between sites with like neighbours, and to about 0.03 electron. In our tests an imbalance of under 0.2 electron followed the gradient poorly.", "At Ta and Ag, a coarser mesh of k-points may change the gradient by up to a quarter, or by 0.04 × 10²¹ V/m² where it is small."]}, "run_times": {"this_property": ["r²SCAN single point with electric field gradients (4 atoms, 15,162 k-points): 10 s on 16 vCPUs (AMD EPYC).", "r²SCAN single point with electric field gradients (4 atoms, 5,880 k-points): 17 s on 4 vCPUs (AMD EPYC).", "r²SCAN single point (4 atoms, 3,072 k-points): 8 s on 4 vCPUs (AMD EPYC).", "Together these used 4.3 vCPU-minutes."]}}